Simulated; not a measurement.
{"formula": "NaCaAs", "space_group": "F-43m", "property": "refractive index and optical absorption", "method": {"name": "r²SCAN+rVV10 by independent particles, moved to HSE06's gap, without excitons, local fields, phonons or spin–orbit coupling", "program": "dft", "known_error": "In our tests on 54 crystals with direct gaps over 1.2 eV, it missed the refractive index measured below the gap by 3% on average, while Abbe numbers were about a quarter too high, and absorption near the edge was often only half the measured."}, "notes": ["The onsets share the error of HSE06's gap. In our tests on 150 semiconductors to which it gave 1 to 4 eV, HSE06 missed the measured gap by 0.3 eV on average, and was up to about 1 eV too narrow in ionic ones.", "The remaining notes are on the crystal's structure and ground state.", "The gap in r²SCAN+rVV10 is typically 20 to 30% too narrow, by our tests."], "caution": "Some of these results are doubtful; see the notes after them.", "structure": {"cell": {"a": 6.892}, "sites": [["Na", "4a", 0, 0, 0], ["Ca", "4b", 0.5, 0.5, 0.5], ["As", "4c", 0.25, 0.25, 0.25]], "relaxed_in": "r²SCAN+rVV10", "starting_structure": "a calculated one from the Materials Project"}, "values": {"refractive_index_at_long_wavelengths": 2.47, "electronic_permittivity": 6.09, "refractive_index_at_589_nm": 2.84, "abbe_number": null, "onset_of_direct_absorption_at_1_per_μm_eV": 2.43, "onset_above_band_gap_eV": 0.08, "onset_of_direct_absorption_at_10_per_μm_eV": 2.58, "direct_absorption_at_589_nm_per_μm": 0, "efficiency_of_an_ideal_solar_cell_0.5_μm_thick_by_direct_absorption_percent": 13.4}, "ground_state": {"method": "r²SCAN+rVV10", "program": "dft", "energy_above_hull_meV_per_atom": 8, "magnetic_order": "none"}, "notes_on_the_results": {"notes": ["Every transition is moved up by 0.18 eV, which makes the least direct gap 2.42 eV, as in HSE06. The band gap in HSE06 is 2.36 eV, and without phonons nothing is absorbed between the two.", "The transition across r²SCAN+rVV10's least direct gap, at Γ, is allowed: its Kane energy 2|p|²/m is 8.74 eV, as a mean over polarisations. That is summed over the 3 transitions within about 0.03 eV of the lowest.", "Up to 9 eV, the mean ε₂, smoothed by 0.1 eV, has peaks of 19 at 4.6 eV, 6.2 at 5.9 eV, 2.9 at 7.4 eV and 3.6 at 8.6 eV.", "The index rises by 0.5788 from 656 to 486 nm, for an Abbe number of 3.2, which doesn't count, since the crystal absorbs at or near those wavelengths.", "Sunlight (AM1.5G) offers 8.1 mA/cm² above the band gap of 2.36 eV, of which a film 500 nm thick on a mirror, with no reflection at its front, absorbs 7.1 by direct transitions. With only the radiative loss of a perfect absorber with that gap, a film's efficiency would be 13.4%.", "The remaining notes are on the crystal's structure and ground state.", "The crystal lies 8 meV per atom above another structure of this formula, one from our own calculations in space group Pnma."]}, "run_times": {"this_property": ["HSE06 single point with band energies (3 atoms, 5×5×5 k-mesh, bands at 4 k-points): 10 s on 16 vCPUs (AMD EPYC).", "r²SCAN+rVV10 single point with independent-particle optics (3 atoms, 6×6×6 k-mesh, 38 bands, k·p interpolation between the k-points): 11 s on 4 vCPUs (AMD EPYC).", "r²SCAN+rVV10 single point with independent-particle optics (3 atoms, 6×6×6 k-mesh, 1 k-point for the optics, 12 empty bands): 4 s on 4 vCPUs (AMD EPYC).", "Together these used 3.7 vCPU-minutes."]}}